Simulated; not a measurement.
{"title": "Selective deposition: binding and first reactions of RuO₄ [ruthenium tetroxide] on GaN(0001), with OH on three in four of the top Ga atoms and H₂O on the rest", "notation": "A star marks what is bound to the surface.", "series": [{"series": "Selective deposition: RuO₄ [ruthenium tetroxide] on each surface", "what_changes": "the surface"}, {"series": "Selective deposition: each precursor on GaN(0001), with OH on three in four of the top Ga atoms and H₂O on the rest", "what_changes": "the precursor"}], "method": {"slab": "The slab was cut from the bulk crystal, with 4 bilayers, and H on three in four of the back's N atoms, which fills its bands. The lowest 2 bilayers and those H are held. The top's arrangement is the lowest in DFT of several that annealing with the learned potential PET-MAD-S proposed. For this record DFT relaxed all but the 57 held atoms of the slab's 132 (Ga₄₈N₄₈H₂₄O₁₂), in a periodic cell of 11.01 by 11.01 Å at 120° (1.05 nm²) that is 30 Å high.", "dft": "Plane-wave PAW DFT, with a cutoff of 540 eV (around which the plane waves fade out), a 2×2 mesh of k-points shifted from Γ by 0.5 and 0.5 of a step, Gaussian smearing of 0.01 eV and a dipole correction. Each gas is one molecule in a box, at the same cutoff. Structures were converged on r²SCAN+rVV10's own forces, to 0.03 eV/Å unless a doubt says otherwise, by our optimiser, in which a learned potential only chooses the next point. Each energy is then a single point with a search for lower electronic states, magnetic ones included. The values in HSE06-D3(BJ), optB88-vdW and rev-vdW-DF2 are such single points on r²SCAN+rVV10's structures, and not those methods' own minima or saddles. ωB97M-V was run only where r²SCAN+rVV10 gives the slab a gap of over 1.2 eV in all the states concerned.", "search_for_poses": "Poses of the whole molecule were proposed by the learned potential PET-MAD-S 1.6.0 and another learned potential, from 208 starts and by brief heating. DFT relaxed 6 of the lowest. The bound state is the lowest that stayed whole, of those and of the reactions' own starts, and a lower one may exist.", "search_for_reactions": "The sorts of reaction were chosen by rule, from the molecule's groups and the face's sites. Each was searched with the potential PET-MAD (PET-MAD-S 1.6, learned from r²SCAN without spin), with D3(BJ) added, from many docked starts at a few sites of each kind and from the lowest poses, by climbing from half-made bonds and by driving them. A second search with a learned potential proposed further paths. DFT followed the likeliest paths of the likeliest sorts, going by their tops and by how firmly their products are held. A product is its own path's, and a lower one may lie at another site. A saddle has a negative curvature in DFT, and was followed down on both sides. No barrier was searched for between the gas, the bound state and a path's own start. A lower path, or another reaction altogether, may exist.", "warnings": "The optimiser's points go through the program's interface for dynamics, which can warn of a trajectory's energy whenever the search jumps to an unrelated structure. A real change of electronic state at a given structure shows against its single point, and is then listed as a doubt.", "states": "All of these are r²SCAN+rVV10's, unless a key names another method. An atom's number is its place in the cell, and a bonded neighbour is any atom within about 1.3 times the sum of the covalent radii, which at a saddle can be a mere contact. Energies count from the surface before the step, with any arriving gas far away. An imaginary wavenumber is from DFT's curvature along a direction that the optimiser's model gave, so its size is a lower limit. Atoms' moments are Hirshfeld's. A slab's gap and edges are those of the whole thin slab at its k-points, surface states and underside included, so they aren't the material's own. Those points omit Γ, so they can overstate even the slab's gap, and serve only to compare states. Where a molecule has no bound empty level, its LUMO is a state of its box. The dipole is the whole cell's, and is positive where its positive end is on top. Lists of vibrations hold the other atoms still, and so can give a smaller imaginary one. Positions are those of the molecule and the atoms that hold it, with the vacuum along +z."}, "known_errors": ["This method's transition states missed our check against measurements: r²SCAN+rVV10 put 18 of 19, mostly of small molecules on silicon and metals, lower against the gas than experiments do, and was off by 0.38 eV on average (76% of their mean size, or 3.7 decades in a rate at 250 °C), and rev-vdW-DF2 by 0.30 eV (59%). A second check judged r²SCAN+rVV10's mean errors by pass marks that we fixed beforehand. Its measurements are mostly of small molecules, and its desorptions mostly of weakly bound ones, near 200 K. The 55 free-energy barriers to desorption from metals were 22% off, mostly too high, which passes, but is no better than guessing one value for all (rev-vdW-DF2 was 30% off, mostly too low, and misses). Without Au and Ag r²SCAN+rVV10's error is 32%, which would miss. The 31 on bare oxides and graphite were 18% off, which passes (rev-vdW-DF2 was 29% off, and misses). The 20 prefactors of desorption were 1.5 decades off, mostly too high, which only just passes, but is no better than guessing one value for all. The 16 free-energy barriers to a first reaction on metals were 26% off, mostly too low, which misses (rev-vdW-DF2 was 26% off, mostly too low, and misses). The 14 free-energy barriers to a layer's decomposition on metals were 51% off, mostly too high, which misses, and is no better than guessing one value for all (rev-vdW-DF2 was 50% off, and misses). The worst was four times too high, in a perfect layer that left its fragments no free site, and 3 more layers gave no value. The 10 chances that a precursor reacts at a collision were 4.2 decades off, too high in 8, which misses, and is no better than guessing one value for all (rev-vdW-DF2 was 4.0 decades off, too high in 8, and misses). About half of those references are our estimates from the dose that saturates a face, whereas the calculation is for its best site. The 12 chances that H₂ or CH₄ reacts at a collision with a metal were 1.6 decades off, too high in 12, which passes (rev-vdW-DF2 was 1.0 decades off, too high in 10, and passes). The 43 full layers' densities were 27% off, which misses. On metals the outcome was right for 42 of 43 molecules that react on heating, and 18 of 27 that leave whole, which misses. Another 5 of its slowest cases hadn't ended. No rate was checked for a precursor of Mo, Ru or Hf, on a native oxide, or for any precursor on a layer.", "In r²SCAN+rVV10, 39 bound states moved by 0.02 eV on average (1% of the binding), and by 0.2 eV at most. The tops of 34 fastest reactions moved by 0.11 eV (11% of the barrier): four were lower by 0.1 to 0.5 eV, and three were higher, the worst by 0.8 and 1.2 eV. Once a slower reaction's top fell by 0.5 eV, which made it the fastest. Both searches share their potentials and their rules for sites, so they can miss the same path.", "Outside the rates, energies are electronic ones, extrapolated to no smearing, with no zero-point, thermal or entropy terms and no spin–orbit coupling. They hold for this slab and coverage, and the slab's size wasn't varied for this case.", "The face is one ideal slab, without steps, defects or impurities other than any that its description names, and it carries one such molecule in each cell.", "These are calculated steps on ideal slabs, and no forecast of whether or where a film grows, even where the methods agree. A rule that we built on such steps called 22 of 50 published cases of selective deposition rightly (44%), where always saying “no selectivity” gets 25.", "The GaN slab isn't in its lowest form. The values here count from the slab as it was prepared, unless they say otherwise."], "doubts": ["The slab is undoped, so the field of the crystal's spontaneous polarisation isn't screened by carriers."], "binding": {"value": {"quantity": "adsorption energy, which is negative where it binds. With its sign turned it's the barrier to desorption, if none lies in the way of adsorption", "eV": {"r²SCAN+rVV10": -0.47, "HSE06-D3(BJ)": -0.45, "optB88-vdW": -0.44, "rev-vdW-DF2": -0.32}, "agreement": "The slab's 4 methods with dispersion agree on the sign, and span 0.15 eV, or 32% of r²SCAN+rVV10's value."}, "relaxed_poses_above_the_lowest_in_r²SCAN+rVV10_eV": "0.00, 0.00, 0.01, 0.02, 0.04, 0.18. These are the relaxations' own energies, before any search for a lower magnetic state.", "held_by": "2 hydrogen bonds between its O and the face's H", "shortest_distances_Å": {"its O to the face's H": 2.1}, "states": {"the surface alone": {"bonded_neighbours_Å": {"H112": "O111 0.97", "O129": "H107 0.97, Ga95 1.85"}, "bader_charges_e": {"H112": 0.59, "O129": -1.25}, "gap_eV": {"r²SCAN+rVV10": 3.03, "HSE06-D3(BJ)": 3.76}, "band_edges_from_the_vacuum_eV": {"r²SCAN+rVV10": {"highest_filled": -6.6, "lowest_empty": -3.56}, "HSE06-D3(BJ)": {"highest_filled": -7.2, "lowest_empty": -3.44}}, "dipole_e_Å": -1.27}, "the free molecule": {"bonded_neighbours_Å": {"Ru133": "O137 1.68, O134 1.68, O136 1.68, O135 1.68", "O135": "Ru133 1.68"}, "bader_charges_e": {"Ru133": 2.42, "O135": -0.61}, "homo_lumo_gap_eV": {"r²SCAN+rVV10": 3.5, "HSE06-D3(BJ)": 4.49}}, "the bound molecule": {"bonded_neighbours_Å": {"H112": "O111 0.97", "O129": "H107 0.98, Ga95 1.85", "Ru133": "O136 1.68, O135 1.68, O134 1.68, O137 1.69", "O135": "Ru133 1.68"}, "bader_charges_e": {"H112": 0.6, "O129": -1.27, "Ru133": 2.44, "O135": -0.62, "sum over the atoms from the gas": -0.04}, "gap_eV": {"r²SCAN+rVV10": 0.99, "HSE06-D3(BJ)": 1.76}, "dipole_e_Å": -1.34}}, "vibrations": {"method": "r²SCAN+rVV10, harmonic, with imaginary wavenumbers written as negative", "moving_atoms": "HO4Ru", "zero_point_energy_less_the_reactants_eV": 0.02, "wavenumbers_per_cm": [3598, 982, 980, 972, 953, 860, 553, 373, 370, 352, 329, 328, 104, 97, 52, 39, 27, 24]}, "positions_Å": "Ga95 7.32 6.34 15.39; H107 7.29 5.19 17.39; O111 7.03 9.38 17.18; H112 7.71 8.85 17.62; O129 7.06 6.13 17.21; Ru133 7.44 6.44 20.09; O134 5.82 6.17 19.74; O135 7.98 7.91 19.48; O136 7.58 6.51 21.77; O137 8.41 5.17 19.56"}, "reactions": [{"sort": "addition of the face's O–H to its oxo ligand", "equation": "O–H* + RuO₄ → O–RuO₃(OH)*", "reacting_bonds": {"where_the_path's_search_began": "at an OH bonded to one Ga, with the proton of a neighbour, an OH bonded to one Ga", "bonds_to_form": ["H110–O134", "Ru133–O117"], "bonds_to_break": ["O109–H110"], "pairs_that_the_search_drew_together": ["H118–O109"], "bonds_free_to_break_or_stay": ["O117–H118"]}, "outcome": "One saddle was found on the path. The product has a lower form, which a learned potential found and DFT relaxed, and the way to it wasn't calculated. The reaction energy is that form's.", "doubts": ["Some of these results are doubtful; see the notes after them."], "values": [{"quantity": "barrier, from the bound molecule to the highest saddle", "eV": {"r²SCAN+rVV10": 1.02, "HSE06-D3(BJ)": 1.11, "optB88-vdW": 1.0, "rev-vdW-DF2": 0.98}, "agreement": "The slab's 4 methods with dispersion span 0.13 eV, or 13% of r²SCAN+rVV10's value."}, {"quantity": "energy of the highest saddle, from the reactants apart", "eV": {"r²SCAN+rVV10": 0.56, "HSE06-D3(BJ)": 0.67, "optB88-vdW": 0.55, "rev-vdW-DF2": 0.66}, "agreement": "The slab's 4 methods with dispersion agree on the sign, and span 0.12 eV, or 21% of r²SCAN+rVV10's value."}, {"quantity": "reaction energy with all the products on the surface, from the reactants apart", "eV": {"r²SCAN+rVV10": 0.28, "HSE06-D3(BJ)": 0.41, "optB88-vdW": 0.31, "rev-vdW-DF2": 0.44}, "agreement": "The slab's 4 methods with dispersion agree on the sign, and span 0.16 eV, or 57% of r²SCAN+rVV10's value."}], "notes": ["In HSE06-D3(BJ) the atoms' moments differ much from r²SCAN+rVV10's in the saddle.", "In ωB97M-V the atoms' moments differ much from r²SCAN+rVV10's in the settled product."], "states": [{"state": "the path's start", "is": "a minimum", "energy_eV": -0.25, "lengths_Å": {"H110–O134": 1.75, "Ru133–O117": 2.54, "O109–H110": 0.98, "H118–O109": 1.07, "O117–H118": 4.76}, "bonded_neighbours_Å": {"O109": "H110 0.98, H118 1.07, Ga86 1.93", "H110": "O109 0.98", "O117": "H119 0.99, Ga90 1.84", "H118": "O109 1.07", "Ru133": "O137 1.68, O135 1.68, O136 1.69, O134 1.71", "O134": "Ru133 1.71"}, "bader_charges_e": {"O109": -1.28, "H110": 0.65, "O117": -1.27, "H118": 0.66, "Ru133": 2.46, "O134": -0.75, "sum over the atoms from the gas": -0.06}, "gap_eV": {"r²SCAN+rVV10": 0.86, "HSE06-D3(BJ)": 1.63}, "dipole_e_Å": -1.38, "other_bonds_since_the_reactants": "O117–H119 formed, and O113–H119 parted"}, {"state": "the saddle", "is": "a saddle", "energy_eV": 0.56, "lengths_Å": {"H110–O134": 1.13, "Ru133–O117": 2.01, "O109–H110": 1.27, "H118–O109": 0.98, "O117–H118": 4.25}, "angles_deg": {"O109–H110–O134": 173, "H118–O117–Ru133": 82}, "imaginary_wavenumber_per_cm": 235, "bonded_neighbours_Å": {"O109": "H118 0.98, Ga86 1.87", "H110": "O134 1.13", "O117": "Ga90 1.84, Ru133 2.01", "H118": "O109 0.98", "Ru133": "O137 1.69, O135 1.70, O136 1.70, O134 1.85, O117 2.01", "O134": "H110 1.13, Ru133 1.85"}, "bader_charges_e": {"O109": -1.27, "H110": 0.65, "O117": -1.15, "H118": 0.63, "Ru133": 2.47, "O134": -0.99, "sum over the atoms from the gas": -0.31}, "gap_eV": {"r²SCAN+rVV10": 1.04, "HSE06-D3(BJ)": 1.79}, "dipole_e_Å": -1.59}, {"state": "the path's end", "is": "a minimum", "energy_eV": 0.46, "lengths_Å": {"H110–O134": 1.01, "Ru133–O117": 1.89, "O109–H110": 1.56, "H118–O109": 0.98, "O117–H118": 4.12}, "bonded_neighbours_Å": {"O109": "H118 0.98, Ga86 1.83", "H110": "O134 1.01", "O117": "Ga90 1.84, Ru133 1.89", "H118": "O109 0.98", "Ru133": "O135 1.69, O136 1.70, O137 1.70, O117 1.89, O134 1.92", "O134": "H110 1.01, Ru133 1.92"}, "bader_charges_e": {"O109": -1.27, "H110": 0.64, "O117": -1.07, "H118": 0.61, "Ru133": 2.47, "O134": -1.01, "sum over the atoms from the gas": -0.39}, "gap_eV": {"r²SCAN+rVV10": 1.22, "HSE06-D3(BJ)": 1.95}, "dipole_e_Å": -1.68}, {"state": "the settled product", "bonded_neighbours_Å": {"O109": "H118 0.97, Ga86 1.83", "H110": "O134 1.00", "O117": "Ga90 1.84, Ru133 1.89", "H118": "O109 0.97", "Ru133": "O135 1.70, O136 1.70, O137 1.70, O117 1.89, O134 1.93", "O134": "H110 1.00, Ru133 1.93"}, "bader_charges_e": {"O109": -1.27, "H110": 0.63, "O117": -1.07, "H118": 0.6, "Ru133": 2.46, "O134": -1.01}, "gap_eV": {"r²SCAN+rVV10": 1.43, "HSE06-D3(BJ)": 2.18}, "dipole_e_Å": -1.68}], "vibrations_at_its_top": {"method": "r²SCAN+rVV10, harmonic, with imaginary wavenumbers written as negative", "moving_atoms": "H4O6Ru", "zero_point_energy_less_the_reactants_eV": -0.05, "wavenumbers_per_cm": [3533, 3486, 3404, 1527, 1228, 1113, 1005, 950, 937, 922, 899, 894, 771, 751, 697, 605, 547, 476, 437, 401, 399, 371, 352, 295, 214, 188, 160, 116, 92, 80, 70, 56, -194]}, "positions_Å": {"the saddle": "Ga86 -0.95 7.93 15.32; Ga90 -0.94 11.11 15.46; O109 -1.20 7.88 17.17; H110 -0.62 8.78 17.87; O117 -1.37 11.19 17.24; H118 -1.06 6.96 17.48; Ru133 -0.75 11.06 19.15; O134 -0.03 9.47 18.52; O135 -0.15 10.60 20.67; O136 0.13 12.50 18.93; O137 -2.37 11.31 19.54", "the settled product": "Ga86 -0.91 7.93 15.38; Ga90 -0.92 11.12 15.42; O109 -0.74 8.01 17.20; H110 -1.39 9.26 18.09; O117 -0.76 11.27 17.24; H118 -0.84 7.12 17.57; Ru133 -1.03 11.51 19.09; O134 -1.78 9.74 18.87; O135 -1.49 11.14 20.68; O136 0.61 11.86 19.34; O137 -1.96 12.92 18.87"}, "notes_on_the_results": {"doubts": ["By the path's start, O113–H119 parted too. The energies include that.", "Another proposed path, which might be lower, came to nothing in DFT. A fragment took another site first."]}}], "rates": {"about": "Rates are by transition-state theory, from each named method's energies on r²SCAN+rVV10's structures, with a value for each temperature. The spread is the range of the methods' logarithms. rev-vdW-DF2 and optB88-vdW are close kin, so their agreement shows little. Gases are ideal, with their translation, rigid rotation, symmetry number and spin. Calculated vibrations are r²SCAN+rVV10's harmonic ones, of the whole molecule and of the surface's light atoms that it engages. A small imaginary one counts as real, and any under 50 cm⁻¹ is raised to that. Every site is taken to cover 0.2 nm², to match the calculated one, to ignore its neighbours and to trap each molecule that strikes it while it's empty. Desorption follows from that by detailed balance. “At once” marks a constant over kT/h, about 10¹³ s⁻¹, where this theory fails and no spread is given. A reaction's rate is how fast an unreacted site is converted for good, if that were its only reaction. A product can fall back until its by-product leaves, or until a further step uses it up, which is assumed to take a second. Only the time that a site spends unreacted is counted, so a rate can exceed that step's. The rate includes the wait for a molecule, so it can't exceed the collisions, and methods that all reach that limit may still differ on the barrier. Tunnelling, other conformers and a weakly bound molecule's free gliding are left out, so the spread isn't the whole error. These are single steps on an ideal face, and not rates of growth.", "celsius": [150, 250, 350, 450], "gas_pressure_Pa": 10, "log10_collisions_with_a_site_per_second": [4.3, 4.3, 4.2, 4.2], "the_whole_molecule": {"vibrations": "calculated", "entropy_of_adsorption_J_per_mol_K_at_250_C_and_1_bar": -142, "desorption": {"log10_prefactor_per_second_at_250_C": 15.4, "arrhenius_activation_energy_eV_at_250_C": {"r²SCAN+rVV10": 0.36, "optB88-vdW": 0.33, "HSE06-D3(BJ)": 0.34}, "log10_rate_constant_per_second": {"r²SCAN+rVV10": [11.2, 12.0, 12.5, 12.9], "rev-vdW-DF2": ["at once", "at once", "at once", "at once"], "optB88-vdW": [11.4, 12.2, 12.7, 13.1], "HSE06-D3(BJ)": [11.4, 12.2, 12.7, 13.0]}}, "log10_share_of_sites_taken_if_it_did_not_react": {"r²SCAN+rVV10": [-6.9, -7.8, -8.3, -8.7], "rev-vdW-DF2": [-8.7, -9.2, -9.5, -9.8], "optB88-vdW": [-7.1, -8.0, -8.5, -8.9], "HSE06-D3(BJ)": [-7.1, -7.9, -8.5, -8.9], "spread": [1.8, 1.4, 1.2, 1.1]}}, "reactions": [{"equation": "O–H* + RuO₄ → O–RuO₃(OH)*", "note": "By r²SCAN+rVV10 at 150 °C its product mostly falls back, so its rate rests on the assumed further step, and would be higher if that is quicker.", "vibrations": "calculated", "over_its_transition_state_from_the_bound_molecule": {"log10_prefactor_per_second_at_250_C": 10.8, "arrhenius_activation_energy_eV_at_250_C": {"r²SCAN+rVV10": 0.9, "rev-vdW-DF2": 0.86, "optB88-vdW": 0.88, "HSE06-D3(BJ)": 1.0}, "log10_rate_constant_per_second": {"r²SCAN+rVV10": [0.0, 2.0, 3.4, 4.4], "rev-vdW-DF2": [0.5, 2.5, 3.8, 4.7], "optB88-vdW": [0.3, 2.3, 3.6, 4.6], "HSE06-D3(BJ)": [-1.1, 1.1, 2.7, 3.8], "spread": [1.6, 1.4, 1.1, 0.9]}}, "log10_reverse_rate_constant_per_second": {"r²SCAN+rVV10": [10.2, 10.6, 10.9, 11.1], "rev-vdW-DF2": [10.8, 11.1, 11.3, 11.5], "optB88-vdW": [10.5, 10.9, 11.1, 11.3], "HSE06-D3(BJ)": [10.3, 10.7, 11.0, 11.2], "spread": [0.6, 0.5, 0.4, 0.4]}, "log10_rate_of_first_reaching_its_product_per_site_per_second": {"r²SCAN+rVV10": [-6.9, -5.7, -4.9, -4.3], "rev-vdW-DF2": [-8.2, -6.8, -5.8, -5.0], "optB88-vdW": [-6.9, -5.7, -4.9, -4.3], "HSE06-D3(BJ)": [-8.2, -6.8, -5.8, -5.1], "spread": [1.3, 1.1, 0.9, 0.8]}, "log10_rate_per_site_per_second": {"r²SCAN+rVV10": [-17.1, -16.3, -15.8, -15.4], "rev-vdW-DF2": [-19.0, -17.9, -17.1, -16.5], "optB88-vdW": [-17.4, -16.6, -16.0, -15.6], "HSE06-D3(BJ)": [-18.6, -17.5, -16.8, -16.3], "spread": [1.9, 1.6, 1.3, 1.1]}}]}, "run_times": ["placing of the adsorbate's starts, by geometry alone: 2 s on 4 vCPUs (AMD EPYC).", "relaxations with a learned potential, and not DFT, 2 runs (137 atoms): 1 to 31 s each on one shared H100.", "anneals by molecular dynamics, and relaxations with a learned potential, and not DFT, 2 runs (137 atoms): 33 to 74 s each on one shared H100.", "search for poses with the learned potential PET-MAD-S 1.6.0 and D3 (137 atoms): 1,072 s on 16 vCPUs (Intel Xeon).", "r²SCAN+rVV10 relaxation, with the learned potential PET-MAD choosing the steps, 10 runs (132 to 137 atoms): 116 to 545 s each on 16 vCPUs (AMD EPYC, Intel Xeon).", "r²SCAN+rVV10 single point, with a search for lower electronic states, 8 runs (132 to 137 atoms): 120 to 743 s each on 16 vCPUs (AMD EPYC, Intel Xeon).", "r²SCAN+rVV10 relaxation of a molecule in the DFT code, with the learned potential PET-MAD choosing the steps (5 atoms): 27 s on 8 vCPUs (AMD EPYC).", "r²SCAN+rVV10 single point of a molecule in the DFT code, with a search for lower electronic states (5 atoms): 35 s on 8 vCPUs (AMD EPYC).", "search for the step's paths with the learned potential PET-MAD and D3(BJ) (137 atoms): 6,244 s on 16 vCPUs (AMD EPYC).", "first guesses at the step's saddles with the learned potential PET-MAD and D3(BJ) (137 atoms): 405 s on 16 vCPUs (Intel Xeon).", "searches for saddles and their ends with a learned potential, and not DFT, 3 runs (137 atoms): 42 to 216 s each on one shared H100.", "turning groups about their bonds, with no energies: 3 s on 4 vCPUs (Intel Xeon).", "checks of the proposed structures with the learned potential PET-MAD and D3(BJ) (137 atoms): 236 s on 8 vCPUs (Intel Xeon).", "r²SCAN+rVV10 search for saddles and their ends in the DFT code, with the learned potential PET-MAD choosing the steps (137 atoms): 5,411 s on 32 vCPUs (AMD EPYC).", "rev-vdW-DF2 single point, with a search for lower electronic states, 3 runs (132 to 137 atoms): 125 to 337 s each on 16 vCPUs (AMD EPYC, Intel Xeon).", "optB88-vdW single point, with a search for lower electronic states, 3 runs (132 to 137 atoms): 203 to 326 s each on 16 vCPUs (AMD EPYC, Intel Xeon).", "HSE06-D3(BJ) single point, with a search for lower electronic states, 3 runs (132 to 137 atoms): 939 to 9,476 s each on 16 vCPUs (AMD EPYC, Intel Xeon).", "a run of the DFT code that needed more memory (137 atoms): 4,393 s on 16 vCPUs (Intel Xeon).", "ωB97M-V single point, with a search for lower electronic states (137 atoms): 3,913 s on 32 vCPUs (Intel Xeon).", "rev-vdW-DF2 single point of a molecule in the DFT code, with a search for lower electronic states (5 atoms): 14 s on 8 vCPUs (AMD EPYC).", "optB88-vdW single point of a molecule in the DFT code, with a search for lower electronic states (5 atoms): 13 s on 8 vCPUs (AMD EPYC).", "HSE06-D3(BJ) single point of a molecule in the DFT code, with a search for lower electronic states (5 atoms): 16 s on 8 vCPUs (AMD EPYC).", "rev-vdW-DF2 single points on 3 structures in the DFT code, with a search for lower electronic states (137 atoms): 1,944 s on 16 vCPUs (Intel Xeon).", "optB88-vdW single points on 3 structures in the DFT code, with a search for lower electronic states (137 atoms): 450 s on 16 vCPUs (AMD EPYC).", "HSE06-D3(BJ) single points on 3 structures in the DFT code, with a search for lower electronic states (137 atoms): 7,211 s on 16 vCPUs (AMD EPYC).", "r²SCAN+rVV10 force constants by finite differences in the DFT code, 7 runs (132 to 137 atoms): 135 to 4,016 s each on 16 vCPUs (AMD EPYC, Intel Xeon).", "r²SCAN+rVV10 force constants by finite differences in the DFT code (5 atoms): 96 s on 8 vCPUs (AMD EPYC)."]}